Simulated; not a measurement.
{"formula": "Sr(SCN)2", "space_group": "C2/c", "property": "point defect", "of": {"defect": "O on N's site"}, "method": {"name": "HSE06 supercell at one k-point, with the atoms held where r²SCAN left them after a search in PBEsol, and corrected for its size", "program": "VASP 6.6.1, with our DFT code for the band gap and the permittivities, and pydefect 0.10.1 for the correction"}, "notes": ["Charges from +1 to −1 were calculated, in a supercell of 56 atoms whose images lie 10.5 Å apart. There, at one mean-value k-point, away from Γ, VASP relaxed ten defect structures with PBEsol, and then, with r²SCAN, the best at each charge that the defect held. A relaxation stops, often at its first step in the second functional, once it is predicted to gain under 4 meV more in the first or 8 meV in the second, and that gain is counted. One that runs out of steps may have up to 50 meV left. The size correction (after Kumagai and Oba) uses a static permittivity of 5.4 to 6.9 by axis.", "Only the nearest neighbours are listed, so longer bonds may be left out.", "The remaining notes are on the crystal's structure and ground state.", "The gap in r²SCAN is typically 20 to 30% too narrow, by our tests."], "caution": "Some of these results are doubtful; see the notes after them.", "values": {"host_band_gap_eV": 5.01, "stable_charges": [1, 0, -1], "transition_levels": [{"charges": "+1/0", "above_valence_band_eV": 2.54, "below_conduction_band_eV": 2.47}, {"charges": "0/-1", "above_valence_band_eV": 3.38, "below_conduction_band_eV": 1.62}]}, "structure": {"cell": {"a": 10.012, "b": 6.613, "c": 8.127, "beta": 90.42}, "sites": [["Sr", "4e", 0, 0.095, 0.25], ["C", "8f", 0.1182, 0.3594, 0.8957], ["N", "8f", 0.0592, 0.2187, 0.9467], ["S", "8f", 0.2012, 0.4502, 0.3228]], "relaxed_in": "r²SCAN", "starting_structure": "a measured one from the Crystallography Open Database"}, "ground_state": {"method": "r²SCAN", "program": "our DFT code", "energy_above_hull_meV_per_atom": 144, "magnetic_order": "none"}, "notes_on_the_results": {"notes": ["VASP then ran HSE06 on three of the defect's structures and on the perfect cell, with the atoms held. Those are the states that were stable in r²SCAN or might become so, and the hybrid hasn't tested any other charge. The valence-band top is the perfect cell's highest level, moved by r²SCAN's step from its k-point to the true top, and the gap of 5.0 eV is HSE06's by our DFT code.", "As the Fermi level rises through the gap, the defect's charge goes from +1 to 0, then −1. (+1/0) lies 2.54 eV above the valence-band top and 2.47 eV below the conduction-band bottom. (0/−1) lies 3.38 eV above the valence-band top and 1.62 eV below the conduction-band bottom.", "Counting from the valence-band top, the study from r²SCAN's energies, in the same gap, has (+1/0) at 2.43 eV; (0/−1) at 3.34 eV.", "At a charge of +1, it has 1 C at 1.17 Å, where N had 1 C at 1.18 Å. At a charge of 0, with one unpaired electron and 56% of the atoms' spin on one C, it has 1 C at 1.24 Å, where N had 1 C at 1.18 Å. At a charge of −1, it has 1 C at 1.27 Å, where N had 1 C at 1.18 Å, and lies 0.4 Å off the site.", "At a charge of −1, HSE06 leaves a force of 0.7 eV/Å, net of any in the perfect cell, on an atom, so that state might gain up to some tenths of an eV by relaxing.", "HSE06 often makes so wide a gap too narrow, by a few tenths of an eV or, in the widest, by over 2 eV, so levels may lie further from one edge or both than is given, and one just inside the true gap may be missed."], "on_the_method": {"known_error": "Twenty donors' levels were 0.13 eV from measured ones on average, but the eight deeper than 0.1 eV were 0.3 off and the worst 1.2."}}, "run_times": {"this_property": ["Our DFT code, r²SCAN single point (14 atoms, 45 k-points): 9 s on 4 vCPUs (AMD EPYC).", "Our DFT code, HSE06 single point with band energies (14 atoms, 24 k-points, bands at 8 k-points): 95 s on 16 vCPUs (AMD EPYC).", "Our DFT code, r²SCAN single point with band energies (14 atoms, 75 k-points, bands at 4 k-points): 10 s on 4 vCPUs (AMD EPYC).", "Our DFT code, r²SCAN DFPT Γ-point phonons, permittivity and Born charges with their ground state (14 atoms, 45 k-points, further k-points of its own for the field's response): 19 s on 16 vCPUs (AMD EPYC).", "pydefect, finite-size charge corrections, 11 runs: 2 s each on 4 vCPUs, summing to 22 s.", "Its runs, timed or not, include those on the perfect crystal, and the semilocal search for the defect's structures."]}}